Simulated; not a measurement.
{"formula": "PdCu3Ga8", "space_group": "Pm-3m", "property": "electric field gradients and quadrupole couplings", "method": {"name": "r²SCAN", "program": "dft", "known_error": "In our tests on 74 crystals, 83 quadrupole couplings of various elements lay typically 10% from the measured ones, and within 25% four times in five, though small ones can be far off."}, "caution": "Some of these results are doubtful; see the notes after them.", "values": {"sites": null}, "structure": {"cell": {"a": 5.793}, "sites": [["Pd", "1a", 0, 0, 0], ["Cu", "3c", 0, 0.5, 0.5], ["Ga", "8g", 0.2549, 0.2549, 0.2549]], "relaxed_in": "r²SCAN", "starting_structure": "a calculated one from the Alexandria database"}, "ground_state": {"method": "r²SCAN", "program": "dft", "energy_above_hull_meV_per_atom": 0, "magnetic_order": "none"}, "notes_on_the_results": {"notes": ["The gradients are for atoms at rest. Vzz is the tensor's principal value of largest size, in 10²¹ V/m², and η its asymmetry. C_Q is the size of eQVzz/h, for ⁶³Cu, which has spin 3/2 and Q = −220 mb (Stone, IAEA, INDC(NDS)-0833, 2021). None is given as a value, since a gradient at Cu didn't settle.", "The gradient at Cu didn't settle, since its Vzz of about −0.29 changes by 0.16 on a coarser mesh of k-points.", "Vzz at other sites: Pd 0 by symmetry, Ga −0.17. Vzz at Ga is unsure, since it changes much with the k-points.", "At another element's site that isn't called unsure, a coarser mesh of k-points may change the gradient by up to a quarter, or by 0.04 × 10²¹ V/m² where it is small."]}, "run_times": {"this_property": ["r²SCAN single point with electric field gradients, 2 runs (12 atoms): 13 s (500 k-points) and 23 s (11×11×11 k-mesh) on 4 vCPUs (AMD EPYC)."]}}